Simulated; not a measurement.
{"formula": "Rb2Ag2ZrSe2S2", "space_group": "C2", "property": "electric field gradients and quadrupole couplings", "method": {"name": "r²SCAN+rVV10", "program": "dft", "known_error": "In our tests on 74 crystals, 83 quadrupole couplings of various elements lay typically 10% from the measured ones, and within 25% four times in five, though small ones can be far off."}, "notes": ["The gradients are for atoms at rest. Vzz is the tensor's principal value of largest size. A coupling is the size of eQVzz/h, for the isotope's tabulated quadrupole moment Q (Stone, IAEA, INDC(NDS)-0833, 2021). A site's number counts its element's sites in the structure's order.", "The remaining notes are on the crystal's structure and ground state.", "r²SCAN+rVV10 puts Cu's and Ag's filled d levels too high, so such a compound's gap is typically 0.6 to 1.1 eV too narrow, and can close."], "caution": "Some of these results are doubtful; see the notes after them.", "structure": {"cell": {"a": 6.116, "b": 13.592, "c": 6.098, "beta": 91.16}, "sites": [["Rb", "4c", 0.2544, 0, 0.2669], ["Ag", "2a", 0, 0.7403, 0], ["Ag", "2b", 0, 0.2419, 0.5], ["Zr", "2a", 0, 0.244, 0], ["Se", "4c", 0.2421, 0.3551, 0.2399], ["S", "4c", 0.2226, 0.1376, 0.7771]], "relaxed_in": "r²SCAN+rVV10", "starting_structure": "a calculated one from the Open Quantum Materials Database"}, "values": {"sites": {"Rb": {"Vzz_1e21_V_per_m2": 1.59, "asymmetry": 0.82, "Vzz_axis": "at 73° to its shortest bond (to S)", "isotope": "87Rb", "quadrupole_coupling_size_MHz": 5.14, "highest_NQR_line_MHz": 2.85}, "Ag1": {"Vzz_1e21_V_per_m2": -3.17, "asymmetry": 0.5}, "Ag2": {"Vzz_1e21_V_per_m2": -3.08, "asymmetry": 0.64}, "Zr": {"Vzz_1e21_V_per_m2": 1.3, "asymmetry": 0.71, "isotope": "91Zr", "quadrupole_coupling_size_MHz": 5.53, "highest_NQR_line_MHz": 1.53}, "Se": {"Vzz_1e21_V_per_m2": 10.7, "asymmetry": 0.85}, "S": {"Vzz_1e21_V_per_m2": 5.93, "asymmetry": 0.51, "isotope": "33S", "quadrupole_coupling_size_MHz": 9.95, "highest_NQR_line_MHz": 5.18}}}, "ground_state": {"method": "r²SCAN+rVV10", "program": "dft", "energy_above_hull_meV_per_atom": 33, "magnetic_order": "none"}, "notes_on_the_results": {"notes": ["Where the asymmetry is near 1, Vzz's sign and axis say little."]}, "run_times": {"this_property": ["r²SCAN+rVV10 single point with electric field gradients (9 atoms, 144 k-points): 56 s on 4 vCPUs (Intel Xeon)."]}}